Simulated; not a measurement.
{"formula": "CaAsSe3", "space_group": "P1", "property": "electric field gradients and quadrupole couplings", "method": {"name": "r²SCAN+rVV10", "program": "dft", "known_error": "In our tests on 74 crystals, 83 quadrupole couplings of various elements lay typically 10% from the measured ones, and within 25% four times in five, though small ones can be far off."}, "notes": ["The gradients are for atoms at rest. Vzz is the tensor's principal value of largest size. A coupling is the size of eQVzz/h, for the isotope's tabulated quadrupole moment Q (Stone, IAEA, INDC(NDS)-0833, 2021). A site's number counts its element's sites in the structure's order.", "The remaining notes are on the crystal's structure and ground state.", "The gap in r²SCAN+rVV10 is typically 20 to 30% too narrow, by our tests."], "structure": {"cell": {"a": 5.851, "b": 5.846, "c": 8.294, "alpha": 104.53, "beta": 100.52, "gamma": 99.74}, "sites": [["Ca", "1a", 0, 0, 0], ["Ca", "1a", 0.492, 0.8802, 0.5291], ["As", "1a", 0.4152, 0.4312, 0.9728], ["As", "1a", 0.9693, 0.3947, 0.5522], ["Se", "1a", 0.0335, 0.0254, 0.6094], ["Se", "1a", 0.1648, 0.419, 0.3241], ["Se", "1a", 0.2906, 0.6885, 0.7977], ["Se", "1a", 0.4475, 0.0943, 0.2579], ["Se", "1a", 0.6892, 0.764, 0.1943], ["Se", "1a", 0.7126, 0.2936, 0.8449]], "relaxed_in": "r²SCAN+rVV10", "starting_structure": "a calculated one from the Open Quantum Materials Database"}, "values": {"sites": {"Ca1": {"Vzz_1e21_V_per_m2": 1.82, "asymmetry": 0.79, "isotope": "43Ca", "quadrupole_coupling_size_MHz": 1.8, "highest_NQR_line_MHz": 0.359}, "Ca2": {"Vzz_1e21_V_per_m2": 1.7, "asymmetry": 0.73, "isotope": "43Ca", "quadrupole_coupling_size_MHz": 1.67, "highest_NQR_line_MHz": 0.338}, "As1": {"Vzz_1e21_V_per_m2": -18.2, "asymmetry": 0.6, "Vzz_axis": "at 44° to its shortest bond (to Se)", "isotope": "75As", "quadrupole_coupling_size_MHz": 137, "highest_NQR_line_MHz": 72.3}, "As2": {"Vzz_1e21_V_per_m2": -14.6, "asymmetry": 0.53, "Vzz_axis": "at 52° to its shortest bond (to Se)", "isotope": "75As", "quadrupole_coupling_size_MHz": 110, "highest_NQR_line_MHz": 57.3}, "Se1": {"Vzz_1e21_V_per_m2": 39.3, "asymmetry": 0.02}, "Se2": {"Vzz_1e21_V_per_m2": 32.1, "asymmetry": 0.62}, "Se3": {"Vzz_1e21_V_per_m2": -32.8, "asymmetry": 0.52}, "Se4": {"Vzz_1e21_V_per_m2": 66.4, "asymmetry": 0.1}, "Se5": {"Vzz_1e21_V_per_m2": -35.7, "asymmetry": 0.72}, "Se6": {"Vzz_1e21_V_per_m2": 41.9, "asymmetry": 0.16}}}, "ground_state": {"method": "r²SCAN+rVV10", "program": "dft", "energy_above_hull_meV_per_atom": 107, "magnetic_order": "none"}, "notes_on_the_results": {"notes": ["By Löwdin's projections, As1's p orbital along the axis of Vzz holds 1.16 electrons, and the two across it 0.88 each on average; As2's p orbital along the axis of Vzz holds 1.11 electrons, and the two across it 0.87 each on average. These counts move charge from anions to cations, so they compare only between sites with like neighbours, and to about 0.03 electron. In our tests such counts followed large changes of a gradient, but not always those of about 10%.", "The remaining notes are on the crystal's structure and ground state.", "Another structure of this formula, one built by analogy with a form of CaPSe₃, in space group P2_1/c, lies 37 meV per atom below the crystal."]}, "run_times": {"this_property": ["r²SCAN+rVV10 single point with electric field gradients (10 atoms, 160 k-points): 23 s on 16 vCPUs (AMD EPYC).", "r²SCAN+rVV10 single point (10 atoms, 160 k-points): 27 s on 16 vCPUs (AMD EPYC).", "Together these used 13 vCPU-minutes."]}}